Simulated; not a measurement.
{"film": "amorphous Ga–Zn oxide (Ga:Zn = 1:2)", "defect": "one added H", "method": "Plane-wave PAW DFT in VASP 6.6.1, with the potentials In_d, Ga_d_GW, Zn, O and H, at 450 eV, in a periodic amorphous cell of about 72 metal atoms, made self-consistent at the one k-point (¼, ¼, ¼). Each run begins with a rough one in PBEsol, which in a charged cell gives a BRMIX warning, as it starts from neutral atoms. Every run is a single point at a structure that r²SCAN relaxed in our DFT code, in a cell that a learned potential had quenched. A defect's structure is a minimum from a search about one site. It needn't be the lowest there, nor its charge the stable one. The cell has one defect for about 100 O, and a uniform background cancels any charge. Its O are matched to the perfect film's by the least movement, which also names any vacant site, and a distance from the defect is from the nearest of that site and its H. r²SCAN and LAK are meta-GGAs, and HSE06 is a screened hybrid. A shift is a core electron's binding energy, as XPS sees it, less its element's mean in the perfect cell. An initial-state shift has no hole, and is that of the depth of r²SCAN's 1s level, for the metals too. A shift with the hole comes from the cost in total energy of taking an electron from one atom's O 1s, In 3d, Ga 2p or Zn 2p shell and out of the cell, while the valence electrons relax, without spin, and the atoms and the other core electrons are held. That cost less the 1s level's depth is set against its mean over eight O, or two atoms of that metal, drawn at random from the perfect cell, and the difference is added to the initial-state shift. A defect's cell is aligned with the perfect one on the levels of the half of the atoms that lie furthest from the defect. The atoms described are any hydroxyl's O, the nearest metal to any H on metal and, where electrons are trapped, the nearby metal or pair of metals whose spheres gain most s electrons in r²SCAN. Beside an H, those must also match the metals that hold the electrons in our DFT code. If that leaves no O or no metal, the most changed one is added, which is that within 4 Å whose 1s level the defect moves most, up or down. In, Ga and Zn count as bonded to O within 2.65, 2.35 and 2.5 Å, and to H within 2.45, 2.2 and 2.25, and H to O within 1.3.", "film's_making": "The film is modelled by 7 cubic, periodic and stoichiometric cells of 156 atoms, with no surface and no hydrogen of their own. A learned potential cooled each from a melt, at 30 K/ps from 1,900 to 700 K, at no pressure. Most compositions were cooled more slowly, but those like this one then tend to crystallise. 1 more of this film's cells was dropped for beginning to crystallise. r²SCAN relaxed the cells to zero pressure, though a cube keeps a shear stress of about 1 GPa, and aged them: it put a vacancy (neutral, and +2) or a proton at each O, or a hydride beside each metal atom, relaxed, undid that and relaxed again, and kept any form that was over 0.04 eV lower with no O–O or metal–metal bond. A wider search can still find lower ones. A sputtered or ALD film isn't made so, and its structure may differ.", "known_errors": "An initial-state shift can have the wrong sign beside a defect: in our first 450 or so defects, r²SCAN's hole added 0.4 to 1.0 eV at a hydroxyl, and took 0.3 to 1.0 eV from a metal with trapped electrons, 0.2 ± 0.1 from a hydride's metal and 0.1 ± 0.2 from an O beside a vacancy. Beside a charged defect that was alone, with no free carriers, the shifts would be roughly 0.2 eV higher for each positive charge and lower for each negative one, which can be 100% of them, and that isn't added. The few drawn atoms leave the zero of the shifts with a hole unsure by about 0.04 eV, or 8% of a shift of 0.5 eV. In five defects' cells, a cutoff of 600 eV or four k-points moved r²SCAN's shifts by at most 0.01 eV, or 2% of their mean size. Between gases, such shifts were within about 5% of those of PySCF with all electrons, though each metal had only two or three gases. No larger cell was tried, and no second code has repeated a film.", "lab_check": "Against hydroxyls' measured O 1s shifts in eight crystalline hydroxides and oxyhydroxides, r²SCAN's were 14% (0.16 eV) off on average, mostly too small, which passes our bar of 25%. LAK's and HSE06's were 12% off. In amorphous InGaZnO₄, ZnGa₂O₄ and ZnAl₂O₄, seven separations of O 1s from a metal's line, less the same in that metal's own oxide, were 92% (0.23 eV) off in r²SCAN, which misses that bar, though the sources themselves scatter by 0.1 to 0.3 eV. The shifts of metal–metal bonds in GaSe and InSe had the right sign and were 33% too small, but are too few for a test. No shift at a vacancy or a hydride was checked.", "series": "XPS shifts: added H atoms in amorphous Ga–Zn oxide (Ga:Zn = 1:2)", "cell": {"name": "cell 4, site 120, from a search of the whole cell", "atoms_with_no_defect": "Ga24 Zn48 O84", "side_Å": 12.56, "film's_density_g/cm³": 5.14}, "charge": "−1", "hydrogen_is": "a hydroxyl", "atoms_within_4_Å_of_the_defect_or_described_below,_by_their_numbers_in_this_cell,_xyz_in_Å": "H 156: 0.00 0.00 0.00; O 149: -0.55 0.81 0.34; O 137: 0.77 -1.09 -0.46; Zn 59: 1.02 1.67 1.04; Zn 64: -2.32 -0.26 0.63; Zn 69: -0.33 -1.06 -2.16; Zn 26: -0.36 -2.50 0.32; Zn 28: -1.51 1.75 -1.15; Ga 17: 2.54 -0.71 -0.32; O 103: -1.81 -1.82 -0.86; O 76: 2.78 0.99 0.48; O 111: -1.13 0.66 -2.70; O 120: 0.01 -2.06 2.22; O 78: -1.96 -0.04 2.71; O 131: 1.52 0.76 2.99; O 122: -3.24 1.08 -0.47; Zn 44: 0.08 -0.54 3.41; O 96: 3.17 -1.67 1.13; O 110: 1.01 -2.20 -2.89; Zn 45: 3.21 0.09 2.30; O 135: -1.51 3.59 -0.71; O 72: 0.94 3.31 1.97; Ga 14: 2.44 -5.04 1.13; Zn 29: 1.81 -2.92 2.07", "about_this_form": ["Unlike most, this form came from a search of the whole cell, and its H lies within 3.5 Å of the site.", "Its H is bonded as at charge +1, and metals nearby trap the two further electrons. Except in Ga-rich films with no In, such forms nearly always lie over their site's form at +1 in HSE06, even with the Fermi level at the conduction edge.", "The film doesn't go back once this defect is undone, so its changes include a lasting rearrangement."], "atoms": [{"line": "O 1s of atom 149", "is": "a hydroxyl's O", "neighbours_(and_how_many_O_each_metal_has)": "Zn at 1.92 Å (4 O), Zn at 2.01 Å (4 O), Zn at 2.09 Å (5 O); H at 1.038 Å", "from_the_defect_Å": 1.04, "in_the_perfect_film": "Zn at 1.87 Å (4 O), Zn at 1.96 Å (4 O), Zn at 2.03 Å (4 O), Zn at 2.06 Å (4 O)", "moved_from_there_Å": 0.56, "initial-state_shift_in_r²SCAN_eV": 0.32, "of_which_the_change_from_the_perfect_film_eV": 0.43, "shift_with_the_hole_eV": {"r²SCAN": 0.73, "LAK": 0.81, "HSE06": 0.74}}, {"line": "Ga 2p of atom 14", "is": "a metal with a share of the trapped electrons", "neighbours": "O at 1.89, 1.96 and 1.97 Å; nearest metal Zn at 2.41 Å", "from_the_defect_Å": 5.71, "in_the_perfect_film": "O at 1.86, 1.87, 1.87 and 1.92 Å; nearest metal Zn at 2.83 Å", "moved_from_there_Å": 0.34, "s_electrons_gained_in_r²SCAN": 0.14, "initial-state_shift_in_r²SCAN_eV": -0.06, "of_which_the_change_from_the_perfect_film_eV": -0.55, "shift_with_the_hole_eV": {"r²SCAN": -0.43, "LAK": -0.45, "HSE06": -0.47}}, {"line": "Zn 2p of atom 29", "is": "a metal with a share of the trapped electrons", "neighbours": "O at 1.95, 2.00 and 2.07 Å; nearest metal Ga at 2.41 Å", "from_the_defect_Å": 4.01, "in_the_perfect_film": "O at 1.99, 2.00, 2.00, 2.12 and 2.23 Å; nearest metal Ga at 2.83 Å", "moved_from_there_Å": 0.1, "s_electrons_gained_in_r²SCAN": 0.11, "initial-state_shift_in_r²SCAN_eV": 0.27, "of_which_the_change_from_the_perfect_film_eV": 0.51, "shift_with_the_hole_eV": {"r²SCAN": -0.36, "LAK": -0.4, "HSE06": -0.43}}], "other_atoms_within_4_Å": {"columns": "the atom (and its neighbours), its distance from the defect in Å, its initial-state shift in r²SCAN, and the change in that from the perfect film, in eV", "rows": ["O 137 (GaZn2, was GaZn3) 1.42 -0.24 -0.28", "Zn 59 (4 O) 2.21 0.07 0.06", "Zn 64 (5 O, was 4 O) 2.42 -0.17 -0.01", "Zn 69 (4 O) 2.43 0.01 0.03", "Zn 26 (4 O) 2.54 0.05 -0.14", "Zn 28 (4 O) 2.58 -0.25 -0.08", "Ga 17 (4 O) 2.66 -0.02 -0.23", "O 103 (GaZn3, was GaZn2) 2.70 0.09 -0.11", "O 76 (GaZn3) 2.99 0.34 0.01", "O 111 (Zn4) 3.00 0.28 0.24", "O 120 (Zn4) 3.03 -0.41 -0.24", "O 78 (GaZn3) 3.34 0.23 -0.21", "O 131 (GaZn3) 3.44 0.02 -0.16", "O 122 (GaZn2, was GaZn3) 3.45 -0.59 -0.06", "Zn 44 (4 O) 3.45 -0.36 -0.14", "O 96 (GaZn3) 3.76 0.03 -0.28", "O 110 (GaZn2, was Ga2Zn) 3.77 -0.74 -0.99", "Zn 45 (4 O) 3.96 0.03 -0.06", "O 135 (GaZn2) 3.96 -0.07 0.03", "O 72 (GaZn3) 3.96 -0.28 -0.29"]}, "initial-state_shifts_in_r²SCAN_of_the_cell's_83_O_other_than_a_hydroxyl's": {"mean_change_from_the_perfect_film_of_the_12_within_4_Å_eV": -0.2, "greatest_eV": {"here": 0.94, "at_the_same_sites_in_the_perfect_film": 0.81}, "number_over_+0.8_eV": {"here": 1, "at_the_same_sites_in_the_perfect_film": 1}}, "rough_addition_to_the_shifts_beside_the_defect_if_it_were_alone,_with_no_background_or_free_carriers,_as_a_point_charge_in_the_film's_calculated_static_permittivity_eV": -0.26, "mean_seconds_for_one_hole_on_16_vCPUs,_with_the_last_two_starting_from_r²SCAN's_orbitals": {"the start in PBEsol": 298, "r²SCAN": 367, "LAK": 371, "HSE06": 2724}, "run_times": ["r²SCAN ground state, with core levels and field gradients, in VASP, 2 runs (156 to 157 atoms): 475 to 521 s each on 16 vCPUs (AMD EPYC, Intel Xeon).", "single points with a core hole in r²SCAN, then LAK, then HSE06, in VASP, 3 runs (157 atoms): 3,204 to 4,325 s each on 16 vCPUs (AMD EPYC).", "LAK ground state, with core levels and field gradients, in VASP (157 atoms): 557 s on 16 vCPUs (AMD EPYC).", "HSE06 ground state, with core levels and field gradients, in VASP (157 atoms): 3,469 s on 16 vCPUs (AMD EPYC)."]}